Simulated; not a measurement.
{"formula": "Cd3ZnTe4", "space_group": "P-43m", "property": "point defect", "of": {"defect": "Cd vacancy"}, "method": {"name": "HSE06 supercell at one k-point, with the atoms relaxed from where r²SCAN+rVV10 left them after a search in PBEsol, and corrected for its size, with r²SCAN+rVV10's changes of energy in a larger supercell of 96 atoms", "program": "VASP 6.6.1, with our DFT code for the band gap and the permittivities, and pydefect 0.10.1 for the correction", "known_error": "This sort of defect wasn't checked systematically, but donors' levels deeper than 0.1 eV were 0.3 eV from measured ones on average, and anion vacancies' 0.5 eV; it binds localised holes less deeply than our study in r²SCAN, by up to 2 eV in the widest gaps; those tests had no larger supercell and no relaxation in the hybrid."}, "notes": ["Charges from +4 to −2 were calculated, in a supercell of 48 atoms whose images lie 11.1 Å apart. There, at one mean-value k-point, away from Γ, VASP relaxed 38 defect structures with PBEsol, and then, with r²SCAN+rVV10, the best at each charge that the defect held. A relaxation stops, often at its first step in the second functional, once it is predicted to gain under 4 meV more in the first or 8 meV in the second, and that gain is counted. One that runs out of steps may have up to 50 meV left. The size correction (after Kumagai and Oba) uses a static permittivity of 10.5.", "Only the nearest neighbours are listed, so longer bonds may be left out.", "The remaining notes are on the crystal's structure and ground state.", "The gap in r²SCAN+rVV10 is typically 20 to 30% too narrow, by our tests.", "With spin–orbit coupling a gap in r²SCAN+rVV10 is usually too narrow, so it needn't be nearer the real one than the gap without."], "caution": "Some of these results are doubtful; see the notes after them.", "structure": {"cell": {"a": 6.406}, "sites": [["Cd", "3c", 0, 0.5, 0.5], ["Zn", "1a", 0, 0, 0], ["Te", "4e", 0.2393, 0.2393, 0.2393]], "relaxed_in": "r²SCAN+rVV10", "starting_structure": "an ordered model of a disordered alloy, made by putting other elements into a structure from the Materials Project or the Crystallography Open Database and relaxing it with the learned potential PET-OMat"}, "values": {"host_band_gap_eV": 1.71, "stable_charges": [2, 0, -2], "transition_levels": [{"charges": "+2/0", "above_valence_band_eV": 0.14, "below_conduction_band_eV": 1.57}, {"charges": "0/-2", "above_valence_band_eV": 0.55, "below_conduction_band_eV": 1.16}]}, "ground_state": {"method": "r²SCAN+rVV10", "program": "our DFT code", "energy_above_hull_meV_per_atom": 8, "magnetic_order": "none"}, "notes_on_the_results": {"notes": ["VASP then relaxed the perfect cell and eight of the defect's structures in HSE06, on the same lattice but without dispersion forces. The perfect cell's atoms moved by up to 0.01 Å, which gained 0.01 eV, and the defect's structures were given the same moves beforehand. The valence-band top is the perfect cell's highest level, moved by r²SCAN's step from its k-point to the true top, and the gap of 1.7 eV is HSE06's by our DFT code. These values leave out spin–orbit coupling, which narrows the ground state's gap by 0.26 eV.", "With r²SCAN+rVV10, VASP also relaxed the states that are stable or nearly so in a larger supercell, of 96 atoms whose images lie 15.7 Å apart, and corrected them likewise. That changed their energies by +0.01 eV at +2, −0.03 eV at 0, +0.05 eV at −1 and −0.05 eV at −2. HSE06 wasn't run in that cell, and its energies at those charges are given the same changes. A still larger cell might move a level by up to as much again, either way.", "As the Fermi level rises through the gap, the defect's charge goes from +2 to 0, then −2. (+2/0) lies 0.14 eV above the valence-band top and 1.57 eV below the conduction-band bottom. It takes more than one electron at once (negative U), and there the charge +1 lies 0.28 eV higher. (0/−2) lies 0.55 eV above the valence-band top and 1.16 eV below the conduction-band bottom. It takes more than one electron at once (negative U), and there the charge −1 lies 0.17 eV higher.", "Counting from the valence-band top, the study from r²SCAN+rVV10's energies, in the same gap, has (0/−1) unsettled at 0.25 eV; (−1/−2) at 0.54 eV. That study's energy at a charge of −1 isn't plain r²SCAN's, whose self-interaction tends to spread a carrier. The trapped hole's energy is taken from its orbital, as calculated in the same structure without that carrier.", "At a charge of −2, its 4 nearest Te (at first 2.81 Å away) move about 0.3 Å inwards. At a charge of 0, one Te atom nearby moves 1.0 Å towards the site, and then has 1 Te at 2.75 Å and 2 Cd at 2.85 Å, while one other Te atom moves 0.9 Å towards the site. At a charge of +2, one Te atom nearby moves 2.4 Å, into the empty site, and then has 2 Te at 2.75 Å.", "At a charge of +4 it can rearrange, but the best such structure that was found misses being stable by 0.72 eV where it comes nearest: one Te atom nearby moves 2.8 Å, into the empty site, and then has 3 Te at 2.78 Å.", "The defect's own relaxation in HSE06 gained 0.03 eV at +4, 0.02 eV at +3, 0.02 eV at +2, 0.07 eV at +1, 0.01 eV at 0, 0.01 eV at −1 and 0.00 eV at −2. With self-interaction taken out, the study in r²SCAN traps a hole 0.54 eV from the valence-band top, at a charge of −1. Methods can differ by half an eV or more on such a carrier, even on one structure.", "The following capture's numbers are only for information, and aren't settled, since one of its two states isn't counted as stable. At a charge of 0 the defect can capture an electron from the conduction-band bottom, which frees 0.99 eV. The atoms then move, by 19.0 amu^½ Å in mass-weighted distance, and give 1.53 eV to phonons, which is more than that, so it gives off no light. Of that relaxation, 0.09 eV is the correction for the cell's size, mostly for the ions' polarisation beyond it. The motion and its forces are only those within the cell. By the forces that set off that motion, the phonons' mean energy is 12 meV, and so the Huang–Rhys factor is 124. The two states' parabolas cross 0.05 eV up, which is the classical barrier to capture without light. Any error in HSE06's gap passes into these energies. This capture is at the level (0/−1), 0.72 eV above the valence-band top and 0.99 eV below the conduction-band bottom. That isn't among the levels above, since the state at a charge of −1 misses being stable by 0.17 eV where it comes nearest. In that state, with one unpaired electron and 60% of the atoms' spin on one Te, its 4 nearest Te (at first 2.81 Å away) move by up to 0.3 Å inwards.", "At a charge of 0 or above, the vacancy's holes can bond the anions around it in many ways. So further starting structures brought those anions together, or moved one towards the empty site. The most promising new structures, if any, were also relaxed in r²SCAN+rVV10, and count where it finds them clearly lower. A still lower one isn't ruled out. That near the valence-band top, and at so high a charge, (+2/0) may not lie in the gap at all, given the error of the correction for the cell's size."]}, "run_times": {"this_property": ["Our DFT code, r²SCAN single point, 2 runs (8 atoms): 6 s (32 k-points) and 8 s (128 k-points) on 4 vCPUs (AMD EPYC).", "Our DFT code, r²SCAN single point with band energies, 3 runs (8 atoms): from 8 s (32 k-points, bands at 19 k-points) to 10 s (5×5×5 k-mesh, bands at 4 k-points) on 4 vCPUs (AMD EPYC), summing to 26 s.", "Our DFT code, HSE06 single point with band energies (8 atoms, 54 k-points, bands at 1 k-point): 37 s on 16 vCPUs (AMD EPYC).", "Our DFT code, r²SCAN DFPT Γ-point phonons, permittivity and Born charges with their ground state (8 atoms, 5×5×5 k-mesh, 7×7×7 k-mesh for the density and further k-points of its own for the field's response): 77 s on 16 vCPUs (AMD EPYC).", "pydefect, finite-size charge corrections, 59 runs: 1 to 3 s each on 4 vCPUs (AMD EPYC), summing to 2.2 min.", "Its runs, timed or not, include those on the perfect crystal, and the semilocal search for the defect's structures."]}}